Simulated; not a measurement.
{"formula": "NdBO3", "space_group": "Pnma", "property": "infrared spectrum", "method": {"name": "r²SCAN, from the harmonic vibrations at Γ and the Born charges", "program": "our DFT code", "known_error": "In our tests of r²SCAN on 200 measured infrared and Raman lines of 41 crystals, half of the frequencies were within 1.6% and nine in ten within 7%, soft ones worst, but no intensity was compared with a measurement; none of those tests used our PAW files with 4f in the core."}, "notes": ["By symmetry, the optical modes are 9Ag + 6B1g + 9B2g + 6B3g, seen in Raman spectra alone; 8B1u + 5B2u + 8B3u, seen in infrared spectra alone; and 6Au, seen in neither.", "Only a few kinds of bond are examined in naming a mode's motion, so it may also stretch others.", "The lines are at their harmonic, transverse frequencies. Stability away from Γ wasn't calculated. Intensities are areas, averaged over directions and for a mole of the formula as it's written. A relative one has the largest as 100, and is null where symmetry forbids the line. Brackets give the direction of the field that is absorbed. Only the main shares of the kinetic energy are given.", "The remaining notes are on the crystal's structure and ground state.", "Nd is calculated as trivalent, with its 4f electrons held in the core, so their moment and levels are left out. Its PAW file is pslibrary's, regenerated with an added f projector that was set by agreement with VASP.", "The gap in r²SCAN is usually too narrow, but the 4f levels that are left out, above all Pr's and Tb's, can really lie inside a wide gap, and make the real one narrower still."], "caution": "Some of these results are doubtful; see the notes after them.", "structure": {"cell": {"a": 5.744, "b": 5.048, "c": 8.1}, "sites": [["Nd", "4c", 0.2422, 0.25, 0.0848], ["B", "4c", 0.0832, 0.25, 0.7377], ["O", "4c", 0.099, 0.25, 0.5696], ["O", "8d", 0.0876, 0.0157, 0.8235]], "relaxed_in": "r²SCAN", "starting_structure": "a measured one from the Crystallography Open Database"}, "values": {"infrared_active_lines": 21, "strongest_line_cm-1": 1287, "its_intensity_km_per_mol": 1159, "total_intensity_km_per_mol": 3951, "highest_polar_longitudinal_frequency_cm-1": 1412, "lines": [{"frequency_cm-1": 104, "symmetry": "Au", "relative_intensity": null, "raman_active": false, "kinetic_energy": "Nd 99%"}, {"frequency_cm-1": 104, "symmetry": "B1g", "relative_intensity": null, "raman_active": true, "kinetic_energy": "Nd 83%"}, {"frequency_cm-1": 109, "symmetry": "B2u (∥ b)", "relative_intensity": 4, "raman_active": false, "kinetic_energy": "O 94%", "motion": "turns BO₃ groups"}, {"frequency_cm-1": 110, "symmetry": "Ag", "relative_intensity": null, "raman_active": true, "kinetic_energy": "Nd 93%"}, {"frequency_cm-1": 115, "symmetry": "B1u (∥ c)", "relative_intensity": 0, "raman_active": false, "kinetic_energy": "Nd 91%"}, {"frequency_cm-1": 120, "symmetry": "B3g", "relative_intensity": null, "raman_active": true, "kinetic_energy": "Nd 98%"}, {"frequency_cm-1": 123, "symmetry": "B2g", "relative_intensity": null, "raman_active": true, "kinetic_energy": "Nd 96%"}, {"frequency_cm-1": 144, "symmetry": "Ag", "relative_intensity": null, "raman_active": true, "kinetic_energy": "Nd 97%"}, {"frequency_cm-1": 150, "symmetry": "Au", "relative_intensity": null, "raman_active": false, "kinetic_energy": "O 93%", "motion": "stretches Nd–O"}, {"frequency_cm-1": 169, "symmetry": "B3g", "relative_intensity": null, "raman_active": true, "kinetic_energy": "O 94%", "motion": "turns BO₃ groups"}, {"frequency_cm-1": 175, "symmetry": "B3u (∥ a)", "relative_intensity": 11, "raman_active": false, "kinetic_energy": "Nd 78%, O 18%"}, {"frequency_cm-1": 185, "symmetry": "B1u (∥ c)", "relative_intensity": 21, "raman_active": false, "kinetic_energy": "O 70%, Nd 22%"}, {"frequency_cm-1": 192, "symmetry": "B1g", "relative_intensity": null, "raman_active": true, "kinetic_energy": "O 97%", "motion": "turns BO₃ groups"}, {"frequency_cm-1": 193, "symmetry": "B2u (∥ b)", "relative_intensity": 11, "raman_active": false, "kinetic_energy": "O 84%", "motion": "turns BO₃ groups"}, {"frequency_cm-1": 194, "symmetry": "B2g", "relative_intensity": null, "raman_active": true, "kinetic_energy": "Nd 99%"}, {"frequency_cm-1": 195, "symmetry": "Ag", "relative_intensity": null, "raman_active": true, "kinetic_energy": "O 83%", "motion": "shifts BO₃ groups"}, {"frequency_cm-1": 213, "symmetry": "B3g", "relative_intensity": null, "raman_active": true, "kinetic_energy": "O 90%", "motion": "shifts BO₃ groups"}, {"frequency_cm-1": 221, "symmetry": "B3u (∥ a)", "relative_intensity": 20, "raman_active": false, "kinetic_energy": "Nd 49%, O 40%"}, {"frequency_cm-1": 223, "symmetry": "Au", "relative_intensity": null, "raman_active": false, "kinetic_energy": "O 91%", "motion": "stretches Nd–O"}, {"frequency_cm-1": 229, "symmetry": "B2u (∥ b)", "relative_intensity": 27, "raman_active": false, "kinetic_energy": "O 85%", "motion": "turns BO₃ groups"}, {"frequency_cm-1": 239, "symmetry": "B1g", "relative_intensity": null, "raman_active": true, "kinetic_energy": "O 76%", "motion": "shifts BO₃ groups"}, {"frequency_cm-1": 242, "symmetry": "Ag", "relative_intensity": null, "raman_active": true, "kinetic_energy": "O 76%, B 20%", "motion": "shifts BO₃ groups"}, {"frequency_cm-1": 253, "symmetry": "B3u (∥ a)", "relative_intensity": 0, "raman_active": false, "kinetic_energy": "O 82%, B 18%", "motion": "shifts BO₃ groups"}, {"frequency_cm-1": 268, "symmetry": "B2g", "relative_intensity": null, "raman_active": true, "kinetic_energy": "O 89%", "motion": "turns BO₃ groups"}, {"frequency_cm-1": 272, "symmetry": "B1u (∥ c)", "relative_intensity": 18, "raman_active": false, "kinetic_energy": "O 82%, Nd 16%", "motion": "turns BO₃ groups"}, {"frequency_cm-1": 281, "symmetry": "B1g", "relative_intensity": null, "raman_active": true, "kinetic_energy": "O 97%", "motion": "turns BO₃ groups"}, {"frequency_cm-1": 298, "symmetry": "Au", "relative_intensity": null, "raman_active": false, "kinetic_energy": "O 100%", "motion": "turns BO₃ groups"}, {"frequency_cm-1": 301, "symmetry": "B2g", "relative_intensity": null, "raman_active": true, "kinetic_energy": "O 78%, B 20%", "motion": "shifts BO₃ groups"}, {"frequency_cm-1": 331, "symmetry": "B3g", "relative_intensity": null, "raman_active": true, "kinetic_energy": "O 98%", "motion": "turns BO₃ groups"}, {"frequency_cm-1": 343, "symmetry": "Ag", "relative_intensity": null, "raman_active": true, "kinetic_energy": "O 94%", "motion": "turns BO₃ groups"}, {"frequency_cm-1": 344, "symmetry": "B2g", "relative_intensity": null, "raman_active": true, "kinetic_energy": "O 86%", "motion": "shifts BO₃ groups"}, {"frequency_cm-1": 358, "symmetry": "B3u (∥ a)", "relative_intensity": 0, "raman_active": false, "kinetic_energy": "O 98%", "motion": "turns BO₃ groups"}, {"frequency_cm-1": 366, "symmetry": "B1u (∥ c)", "relative_intensity": 0, "raman_active": false, "kinetic_energy": "O 76%, B 23%", "motion": "shifts BO₃ groups"}, {"frequency_cm-1": 577, "symmetry": "Au", "relative_intensity": null, "raman_active": false, "kinetic_energy": "O 90%", "motion": "bends BO₃ groups"}, {"frequency_cm-1": 591, "symmetry": "B3g", "relative_intensity": null, "raman_active": true, "kinetic_energy": "O 90%", "motion": "bends BO₃ groups"}, {"frequency_cm-1": 592, "symmetry": "B2u (∥ b)", "relative_intensity": 2, "raman_active": false, "kinetic_energy": "O 90%", "motion": "bends BO₃ groups"}, {"frequency_cm-1": 598, "symmetry": "Ag", "relative_intensity": null, "raman_active": true, "kinetic_energy": "O 91%", "motion": "bends BO₃ groups"}, {"frequency_cm-1": 608, "symmetry": "B1g", "relative_intensity": null, "raman_active": true, "kinetic_energy": "O 91%", "motion": "bends BO₃ groups"}, {"frequency_cm-1": 612, "symmetry": "B1u (∥ c)", "relative_intensity": 4, "raman_active": false, "kinetic_energy": "O 91%", "motion": "bends BO₃ groups"}, {"frequency_cm-1": 635, "symmetry": "B2g", "relative_intensity": null, "raman_active": true, "kinetic_energy": "O 95%", "motion": "bends BO₃ groups"}, {"frequency_cm-1": 637, "symmetry": "B3u (∥ a)", "relative_intensity": 0, "raman_active": false, "kinetic_energy": "O 90%", "motion": "bends BO₃ groups"}, {"frequency_cm-1": 700, "symmetry": "B3u (∥ a)", "relative_intensity": 22, "raman_active": false, "kinetic_energy": "B 80%, O 20%", "motion": "bends BO₃ groups"}, {"frequency_cm-1": 701, "symmetry": "Ag", "relative_intensity": null, "raman_active": true, "kinetic_energy": "B 79%, O 21%", "motion": "bends BO₃ groups"}, {"frequency_cm-1": 780, "symmetry": "B2g", "relative_intensity": null, "raman_active": true, "kinetic_energy": "B 79%, O 21%", "motion": "bends BO₃ groups"}, {"frequency_cm-1": 784, "symmetry": "B1u (∥ c)", "relative_intensity": 0, "raman_active": false, "kinetic_energy": "B 76%, O 24%", "motion": "bends BO₃ groups"}, {"frequency_cm-1": 949, "symmetry": "B2g", "relative_intensity": null, "raman_active": true, "kinetic_energy": "O 100%", "motion": "stretches B–O symmetrically"}, {"frequency_cm-1": 957, "symmetry": "B3u (∥ a)", "relative_intensity": 2, "raman_active": false, "kinetic_energy": "O 100%", "motion": "stretches B–O symmetrically"}, {"frequency_cm-1": 960, "symmetry": "B1u (∥ c)", "relative_intensity": 0, "raman_active": false, "kinetic_energy": "O 100%", "motion": "stretches B–O symmetrically"}, {"frequency_cm-1": 962, "symmetry": "Ag", "relative_intensity": null, "raman_active": true, "kinetic_energy": "O 100%", "motion": "stretches B–O symmetrically"}, {"frequency_cm-1": 1255, "symmetry": "Au", "relative_intensity": null, "raman_active": false, "kinetic_energy": "B 74%, O 26%", "motion": "stretches B–O antisymmetrically"}, {"frequency_cm-1": 1271, "symmetry": "B3g", "relative_intensity": null, "raman_active": true, "kinetic_energy": "B 74%, O 26%", "motion": "stretches B–O antisymmetrically"}, {"frequency_cm-1": 1287, "symmetry": "B2u (∥ b)", "relative_intensity": 100, "raman_active": false, "kinetic_energy": "B 76%, O 24%", "motion": "stretches B–O antisymmetrically"}, {"frequency_cm-1": 1293, "symmetry": "B1g", "relative_intensity": null, "raman_active": true, "kinetic_energy": "B 75%, O 25%", "motion": "stretches B–O antisymmetrically"}, {"frequency_cm-1": 1302, "symmetry": "Ag", "relative_intensity": null, "raman_active": true, "kinetic_energy": "B 73%, O 26%", "motion": "stretches B–O antisymmetrically"}, {"frequency_cm-1": 1306, "symmetry": "B1u (∥ c)", "relative_intensity": 99, "raman_active": false, "kinetic_energy": "B 76%, O 24%", "motion": "stretches B–O antisymmetrically"}, {"frequency_cm-1": 1313, "symmetry": "B3u (∥ a)", "relative_intensity": 0, "raman_active": false, "kinetic_energy": "B 72%, O 28%", "motion": "stretches B–O antisymmetrically"}, {"frequency_cm-1": 1401, "symmetry": "B2g", "relative_intensity": null, "raman_active": true, "kinetic_energy": "B 72%, O 28%", "motion": "stretches B–O antisymmetrically"}]}, "ground_state": {"method": "r²SCAN", "program": "our DFT code", "energy_above_hull_meV_per_atom": 0, "magnetic_order_without_4f_moments": "none"}, "notes_on_the_results": {"notes": ["The second strongest line, at 1306 cm⁻¹, is 99% as strong as the strongest, so a small error could make them change places.", "The Born charges, as means over directions and each element's atoms, are 4.06 for Nd, 1.98 for B and −2.01 for O. A line's dipole needn't follow from the mean Born charges, since their principal values run from 0.72 to 2.62 for B and from −2.58 to −1.47 for O."]}, "run_times": {"this_property": ["Our DFT code, r²SCAN DFPT Γ-point phonons, permittivity and Born charges with their ground state (20 atoms, 36 k-points, 144-point k-mesh for the field's response in a reduced basis): 4.3 min on 16 vCPUs (Intel Xeon)."]}}